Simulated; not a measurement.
{"formula": "AgNb4S8", "space_group": "R3m", "property": "magnetic ground state among collinear orders", "method": {"name": "r²SCAN+rVV10", "program": "dft", "known_error": "On metals with no moment on V to Ni or in an f shell in our tests, it told rightly whether a magnet has a net moment or is an antiferromagnet in 4 of 7, gave moments to 7 of 18 that have no magnetic order, and made weak magnets' moments several times too large. Its competing phases and elements may have used one too. Put on one zero, their energies agreed within 0.13 meV per atom in nine of ten, but about one magnetic run in fifty ended in another state."}, "notes": ["The moments are spins alone, and a site's is that within a sphere whose radius is about 0.4 of its atom's shortest bond.", "A label such as Nb2 counts that element's sites, in the structure's order.", "r²SCAN+rVV10 can give a metal moments that are too large, or that the real one lacks, and can choose the wrong order."], "caution": "Some of these results are doubtful; see the notes after them.", "structure": {"cell": {"a": 3.355, "c": 76.315}, "sites": [["Ag", "3a", 0, 0, 0], ["Nb", "3a", 0, 0, 0.0449], ["Nb", "3a", 0, 0, 0.1231], ["Nb", "3a", 0, 0, 0.5369], ["Nb", "3a", 0, 0, 0.6147], ["S", "3a", 0, 0, 0.1831], ["S", "3a", 0, 0, 0.2239], ["S", "3a", 0, 0, 0.4361], ["S", "3a", 0, 0, 0.4768], ["S", "3a", 0, 0, 0.6908], ["S", "3a", 0, 0, 0.7314], ["S", "3a", 0, 0, 0.9283], ["S", "3a", 0, 0, 0.9685]], "relaxed_in": "r²SCAN+rVV10", "starting_structure": "a calculated one from the Materials Project"}, "values": {"magnetic_order": "ferromagnetic", "kind_of_order_is_decided_in_this_method": false, "net_moment_μB_per_formula_unit": 1.87, "magnetisation_T": 0.088, "site_moments_μB": {"Nb2": 0.46, "Nb3": 0.45, "Nb4": 0.07}, "spin_polarisation_at_fermi_level_percent": -39, "list_of_orders": [{"order": "parallel spins", "energy_meV_per_magnetic_atom": 0}, {"order": "spins opposed in none of the Nb2–Nb3 pairs at 6.43 Å and all at 19.39 Å", "energy_meV_per_magnetic_atom": 0.1}, {"order": "spins opposed in all of the Nb2–Nb3 pairs at 6.43 Å and all at 19.39 Å", "energy_meV_per_magnetic_atom": 2.6}, {"order": "spins opposed in all of the Nb2–Nb3 pairs at 6.43 Å and none at 19.39 Å", "energy_meV_per_magnetic_atom": 3.9}]}, "ground_state": {"method": "r²SCAN+rVV10", "program": "dft", "energy_above_hull_meV_per_atom": 8}, "notes_on_the_results": {"notes": ["By their coarse meshes of k-points, the list's energies can be several meV off.", "The polarisation is averaged over about 0.1 eV, and is negative since it favours the minority spin.", "The crystal's relaxation moved far from the starting structure.", "Another structure of this formula, one built by analogy with a form of AgTa₄S₈, in space group P-1, lies 8 meV per atom below the crystal.", "The magnetic order is undecided, since the lowest states are too close to rank with confidence. One of them has opposed spins and no net moment, and the values are for another.", "This is the lowest state found from 15 collinear starts. The list's distances and energies, per magnetic atom, are from rougher runs with fewer k-points, on the structure relaxed from parallel spins. With the two compared states relaxed and with the full k-points, the best other state lies 0.2 meV per magnetic atom higher. The list leaves out further states, from +13.8 up. The atoms that count as magnetic here are half of the Nb."]}}